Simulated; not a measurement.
{"material": "amorphous Si₅₀Mg₃₉B₁₁ oxide", "family": "silicate glasses and oxynitrides", "design": {"base": "Si", "second": "Mg", "second_percent": 39, "third": "B", "third_percent": 11, "fourth": null, "fourth_percent": 0, "nitrogen": 0}, "nominal_atomic_percent": {"B": 4.31, "Mg": 15.26, "O": 60.86, "Si": 19.57}, "method": "The learned potential PET-MAD-S 1.6 cooled 6 melts of about 98 atoms (starting temperature 3700 to 4400 K) at 100 to 120 K/ps, with its pressure corrected to DFT's, to 45% of their starting temperature, and then to 300 K in a few ps. r²SCAN+rVV10 then relaxed each glass's atoms and volume at 0 K. Springs kept the hot anions from pairing. So fast a quench leaves more disorder than a real glass has, and the composition may really crystallise or unmix. VASP then calculated the cells in r²SCAN+rVV10 at one k-point, without spin. A cell counts as relaxed if no force is over 0.15 eV/Å. A learned potential proposes how the ions follow a strain or a field, and directions in which it slides are pinned. That can leave one cell's modulus a fifth too high. The moduli are Voigt's averages, an upper bound. Neighbours are counted within 1.32 times the cation's usual distance to its three nearest anions, and their means are over the cations. The mean bond length averages each kind of bond's median. The formation energy is from the elements' crystals and molecules, whose runs had their own cutoff and k-meshes, with no correction. The electrons' responses are plain r²SCAN's. The spectrum is of independent electrons on a finer mesh, with the empty bands raised by HSE06's shift. Tauc's line is fitted where α is 30,000 to 200,000 per cm, and no gap is given where it ends well below the cells' lowest transitions. The index is at 633 nm, from ε∞ in a finite field, with that spectrum's dispersion.", "check_against_measurements": {"summary": "Against measurements on dense films and bulk glasses of oxides and oxynitrides, this method's mean error, and its root-mean-square error in a change, were: density 1% low and 5% (45 cases); Young's modulus 18% low and 21% (29 cases); index 1% high and 3% (34 cases); dielectric constant κ 3% low and 37% (76 cases); Tauc gap 13% low and 23% (31 cases, and 1 with no value). Over amorphous materials of all sorts, they were 1% high and 2% for 50 bond lengths, and 1% high and 13% for 53 coordination numbers. No formation energy or thermal conductivity was compared.", "properties": {"density": {"bar": "met", "least_change_taken_as_resolved": "12%"}, "Young's modulus": {"bar": "missed, with an error in a change of 21% (23% among films), against a bar of 11% and 64% for predicting no change", "least_change_taken_as_resolved": "26%"}, "refractive index": {"bar": "missed, with an error in a change of 4.1% among films, against a bar of 3.5% and 19% for predicting no change", "least_change_taken_as_resolved": "7%"}, "dielectric constant κ": {"bar": "missed, with an error in a change of 37% (45% among films), against a bar of 15% and 90% for predicting no change", "least_change_taken_as_resolved": "57%"}, "Tauc gap": {"bar": "missed, with an error in a change of 23%, against a bar of 9% and 39% for predicting no change", "least_change_taken_as_resolved": "26%"}, "mean bond length": {"bar": "missed, with an error in a change of 2.7% among films, against a bar of 2% and 22% for predicting no change", "least_change_taken_as_resolved": "4%"}, "mean coordination number": {"bar": "missed, with an error in a change of 13% (15% among films), against a bar of 10% and 69% for predicting no change", "least_change_taken_as_resolved": "17%"}}}, "density_g_per_cm3": {"mean": 2.631, "standard_error": 0.028, "cells": 6}, "youngs_modulus_gpa": {"mean": 76.518, "standard_error": 2.774, "cells": 6}, "refractive_index": {"mean": 1.569, "standard_error": 0.007, "cells": 4}, "static_dielectric_constant": {"mean": 6.598, "standard_error": 0.287, "cells": 4}, "tauc_gap_ev": {"mean": 6.087, "standard_error": 0.047, "cells": 4}, "mean_coordination": {"mean": 4.177, "standard_error": 0.028, "cells": 6}, "mean_bond_length_angstrom": {"mean": 1.78, "standard_error": 0.005, "cells": 6}, "formation_energy_ev_per_atom": {"mean": -2.92, "standard_error": 0.005, "cells": 6}, "reuss_lower_bound_on_youngs_modulus_gpa": 57.966, "neighbours": {"B": {"O": {"number": 3.077, "median_distance_angstrom": 1.376}}, "Mg": {"O": {"number": 4.711, "median_distance_angstrom": 2.021}}, "O": {"B": {"number": 0.223, "median_distance_angstrom": 1.376}, "Mg": {"number": 1.181, "median_distance_angstrom": 2.021}, "Si": {"number": 1.284, "median_distance_angstrom": 1.628}}, "Si": {"O": {"number": 4.009, "median_distance_angstrom": 1.628}}}, "spectrum": {"note": "Near and below the gap it includes the defect states that so fast a quench leaves.", "photon_energy_ev": [5.1, 5.6, 6.1, 6.6, 7.1, 7.6, 8.1, 8.6, 9.1], "epsilon_2": [0.0, 0.003, 0.018, 0.063, 0.164, 0.282, 0.441, 0.667, 0.887]}, "notes_on_the_results": {"remarks": ["HSE06's highest filled and lowest empty levels at Γ, which may be a defect's, lie 5.88, 5.55, 5.47, 5.49 eV apart in the cells. It puts the six levels on each side of the gap 1.15 eV further apart, on average, than r²SCAN does.", "Tauc's line is fitted to the cells' mean r²SCAN spectrum of independent electrons, raised by that much, where α is 30,000 to 200,000 cm⁻¹. α first reaches 10,000 cm⁻¹ at 6.50 eV and 100,000 cm⁻¹ at 8.15 eV.", "The cells' own indices are 1.573, 1.570, 1.581, 1.550, and those cells' mean density is 2.642 g/cm³."]}, "run_times": ["melt and quench on the learned potential PET-MAD-S 1.6 (with VASP's single points, to correct its pressure), 6 runs (97 to 102 atoms): 5,078 to 7,104 s each on 4 vCPUs (AMD EPYC).", "r²SCAN+rVV10 relaxation in VASP, 6 runs (97 to 102 atoms): 211 to 591 s each on 16 vCPUs (AMD EPYC, Intel Xeon).", "r²SCAN response to a field in VASP, 4 runs (97 to 100 atoms): 903 to 1,983 s each on 16 vCPUs (AMD EPYC, Intel Xeon).", "r²SCAN+rVV10 force constants in VASP, 4 runs (97 to 100 atoms): 374 to 542 s each on 16 vCPUs (AMD EPYC, Intel Xeon).", "r²SCAN+rVV10 elastic constants in VASP, 6 runs (97 to 102 atoms): 549 to 980 s each on 16 vCPUs (AMD EPYC, Intel Xeon).", "HSE06 levels in VASP, 4 runs (97 to 100 atoms): 110 to 130 s each on 16 vCPUs (AMD EPYC).", "r²SCAN optical spectrum in VASP, 4 runs (97 to 100 atoms): 458 to 660 s each on 16 vCPUs (AMD EPYC)."]}